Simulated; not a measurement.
{"formula": "CaAg2RhF8", "space_group": "P2/m", "property": "electronic permittivity and Born charges", "method": {"name": "HSE06 perturbation theory, with the ions held, on the structure from r²SCAN, in its magnetic order", "program": "dft", "known_error": "In our tests of HSE06 on 15 magnetic insulators, beside four in which it gave no value or didn't finish, the electronic permittivity was typically 6% from the measured one, and no crystal's mean error was much over 10%, except in two compounds of Eu, whose values were 20 and 51% too high, but no tested crystal had a moment on a 4d or 5d metal."}, "notes": ["HSE06, or a U, can also open a gap in a crystal that is really a metal, and an insulator's response then doesn't apply to it.", "The remaining notes are on the crystal's structure and ground state.", "Without a U, r²SCAN can turn an insulating oxide or halide with moments into a metal.", "r²SCAN can give a metal moments that are too large, or that the real one lacks, and can choose the wrong order."], "caution": "Some of these results are doubtful; see the notes after them.", "values": {"electronic_permittivity": null, "refractive_index": null, "principal_refractive_indices": null, "birefringence": null, "reflectance_below_the_gap": null, "electronic_polarisability_Å3_per_formula_unit": null, "electronic_permittivity_tensor": null, "born_charges_e": null}, "structure": {"cell": {"a": 4.453, "b": 6.952, "c": 5.452, "beta": 96.82}, "sites": [["Ag", "2i", 0, 0.2568, 0], ["Ca", "1g", 0.5, 0, 0.5], ["Rh", "1h", 0.5, 0.5, 0.5], ["F", "2m", 0.063, 0, 0.2524], ["F", "2n", 0.1187, 0.5, 0.2815], ["F", "4o", 0.4026, 0.2826, 0.7121]], "relaxed_in": "r²SCAN", "starting_structure": "a calculated one from the Alexandria database"}, "ground_state": {"method": "r²SCAN", "program": "dft", "energy_above_hull_meV_per_atom": 42, "magnetic_order": "ferromagnetic", "kind_of_order_is_decided_in_this_method": false}, "notes_on_the_results": {"notes": ["The field's first k-mesh was too coarse, so HSE06's response is from a finer one.", "The numbers that follow are only as calculated, and are too unsure to count as results. The response to a field didn't converge with the k-points of our usual mesh, nor with those of a finer one. In HSE06 the least direct gap is under our limit of 0.3 eV, below which the response to a field may not be converged.", "Electronic permittivity ε∞, with the ions held: 22.42 along b, and from 2.49 to 5.09 in the plane of a and c, with a mean of 10.00. Well below the gap and above the vibrations, the mean gives a refractive index of 3.162, and the birefringence is 3.156.", "Born charges in e, as means over directions: Ag +1.57 (principal values +0.93, +1.58 and +2.22), Ca +1.96 (principal values +1.24, +1.95 and +2.69), Rh +2.82 (principal values +2.20, +2.41 and +3.84), F1 +1.18 (principal values −1.47, −0.87 and +5.89), F2 −2.56 (principal values −5.34, −1.82 and −0.52), F3 −1.29 (principal values −2.64, −0.76 and −0.48).", "The crystal has no gap in r²SCAN, and a separate run found one of 0.13 eV in HSE06. In our tests on eight semiconductors of Ru or Ir, HSE06's gaps were 0.3 eV wider than measured on average, and r²SCAN's were the nearer in six.", "Where the gap without exact exchange is narrow or closed, as it is here, HSE06's electronic permittivity can be far off.", "The structure's stability wasn't tested in HSE06. In PBEsol+U a vibration at Γ is imaginary, at 498i cm⁻¹.", "The remaining notes are on the crystal's structure and ground state.", "The magnetic order is undecided, since the lowest states are too close to rank with confidence.", "The ground state's Fermi level lies about 0.4 eV below a gap of about 1.9 eV, with 1 hole between them for every 12 atoms."]}, "run_times": {"this_property": ["HSE06 single point (12 atoms, 48 k-points, spin-polarised): 61 s on 16 vCPUs (Intel Xeon).", "HSE06 DFPT permittivity and Born charges with their ground state, 2 runs (12 atoms, spin-polarised): 28 min (48 k-points) and 52 min (180 k-points) on 32 vCPUs.", "PBEsol+U single point (12 atoms, 60 k-points, spin-polarised): 7 s on 4 vCPUs (AMD EPYC).", "PBEsol+U single point (12 atoms, 550 k-points, spin-polarised): 24 s on 16 vCPUs (Intel Xeon).", "PBEsol+U single point with band energies, 4 runs (12 atoms, 550 k-points, spin-polarised): from 13 s (bands at 40 k-points) to 34 s (bands at 386 k-points) on 16 vCPUs, summing to 82 s.", "Together these used 43 vCPU-hours."]}}